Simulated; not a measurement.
{"formula": "Sb4Te3", "space_group": "R-3m", "property": "plasma frequency and Fermi velocity", "method": {"name": "r²SCAN+rVV10", "program": "The DFT code and BoltzTraP2 26.3.1", "known_error": "In our tests on 28 metals, its plasma frequencies missed the measured ones by 13% in the median and were mostly too high, most of all in the magnets Fe and FeSn, at 1.7 and 2.6 times the measured."}, "caution": "Some of these results are doubtful; see the notes after them.", "values": {"plasma_frequency_eV": null, "rms_fermi_velocity_1e5_m_per_s": null, "resistivity_times_mean_free_path_1e-16_ohm_m2": null}, "structure": {"cell": {"a": 4.302, "c": 84.317}, "sites": [["Sb", "6c", 0, 0, 0.0319], ["Sb", "6c", 0, 0, 0.2507], ["Sb", "6c", 0, 0, 0.3195], ["Sb", "6c", 0, 0, 0.4626], ["Te", "6c", 0, 0, 0.1058], ["Te", "6c", 0, 0, 0.1841], ["Te", "6c", 0, 0, 0.3958]], "relaxed_in": "r²SCAN+rVV10", "starting_structure": "a measured one from the Crystallography Open Database"}, "ground_state": {"method": "r²SCAN+rVV10", "program": "dft", "energy_above_hull_meV_per_atom": 1, "magnetic_order": "none"}, "notes_on_the_results": {"notes": ["BoltzTraP2 interpolated the bands from 968 irreducible k-points. The sums over the Fermi surface are at 300 K, without spin–orbit coupling. The plasma frequency is Drude's, unscreened. All electrons are taken to have one mean free path λ, which isn't calculated. Correlations that make electrons heavier are left out. The figures below failed a check, so they are only a guide, and aren't given as values.", "The plasma frequency is 0.51 eV in the ab plane and 0.31 along c, with a root mean square of 0.45. The root-mean-square velocity is 2.88 × 10⁵ m/s.", "The resistivity times λ is 618 × 10⁻¹⁶ Ω m² in the ab plane and 1700 along c, with a harmonic mean of 780. A product of over 999 isn't given as a value, since it is only rough, and the k-mesh's noise can make it far too low.", "These figures aren't settled: between the two densest k-meshes that were used, the lowest, the middle and the highest plasma frequency differ by 0.03, 0.12 and 0.12 eV, and their root mean square by 18%.", "These figures fail our check of the slopes at some points, where the interpolated ones are about 20% too shallow.", "The remaining notes are on the crystal's structure and ground state.", "The ground state's bands, in r²SCAN+rVV10, touch or overlap only slightly, and that functional can close a real gap."]}, "run_times": {"this_property": ["r²SCAN+rVV10 single point with band energies, 9 runs (14 atoms, 49 k-points): from 12 s (bands at 30 k-points) to 5.3 min (bands at 968 k-points) on 16 vCPUs, summing to 11 min.", "BoltzTraP2, band interpolation and Boltzmann transport, 5 runs (14 atoms, 7 bands): from 2 s (30 irreducible k-points) to 6 s (968 irreducible k-points) on 4 vCPUs (AMD EPYC), summing to 15 s.", "Together these used 2.8 vCPU-hours."]}}